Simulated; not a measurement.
{"formula": "Na2Li3FeO4", "space_group": "Pnnm", "property": "a calculation that gave no result", "of": {"calculation": "magnetocrystalline anisotropy", "settings": {"functional": "r2SCAN", "self-consistent": false}}, "method": {"name": "magnetocrystalline anisotropy, for the crystal as relaxed in r²SCAN+U (U = 2.5 eV on Fe)", "program": "dft"}, "notes": ["The remaining notes are on the crystal's structure and ground state.", "In our tests on oxides, the gap in r²SCAN with a U missed measured ones by 0.5 eV on average, and was about as often too wide as too narrow.", "r²SCAN+U can choose the wrong magnetic order, or give one to a crystal that really has none."], "structure": {"cell": {"a": 7.901, "b": 8.243, "c": 6.555}, "sites": [["Na", "4e", 0, 0, 0.2395], ["Na", "4g", 0.2572, 0.2492, 0], ["Li", "4g", 0.2673, 0.9144, 0], ["Li", "8h", 0.0136, 0.3521, 0.2574], ["Fe", "4g", 0.2262, 0.6217, 0], ["O", "4g", 0.0477, 0.7771, 0], ["O", "4g", 0.4409, 0.7247, 0], ["O", "8h", 0.1962, 0.5093, 0.2458]], "relaxed_in": "r²SCAN+U (U = 2.5 eV on Fe)", "starting_structure": "a calculated one from the Materials Project"}, "ground_state": {"method": "r²SCAN+U", "program": "dft", "energy_above_hull_meV_per_atom": 0, "magnetic_order": "antiferromagnetic"}, "notes_on_the_results": {"notes": ["The anisotropy is not settled, since the spins' response to spin–orbit coupling comes out unstable. An unstable response may be the method's fault, or the calculated collinear order may be no minimum."]}, "run_times": {"this_calculation": ["r²SCAN single point with force-theorem magnetic anisotropy, stopped by an error, 3 runs (40 atoms, 36 k-points, spin-polarised): 1.8 to 2.7 min each on 16 vCPUs (AMD EPYC), summing to 6.3 min."]}}